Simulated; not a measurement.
{"formula": "CaGa2S4", "space_group": "Cccm", "property": "lattice thermal conductivity", "of": {"temperature_K": 300}, "method": {"name": "the phonons' Boltzmann equation with three-phonon, four-phonon and isotope scattering, and wave-like tunnelling between branches, on forces from r²SCAN", "program": "The DFT code, phono3py 4.13 and FourPhonon 1.3, with our own scripts for the force constants", "known_error": "In our test of r²SCAN near 300 K on 44 crystals that are bonded in three dimensions, it lay typically 13% above single crystals' measured values and 50% above polycrystals', and one in ten was off by a factor of 2."}, "notes": ["The crystal is taken as perfectly ordered, and any mixing of its elements on one kind of site, as in a solid solution, would usually lower the conductivity, and greatly if their masses differ widely.", "The conductivity is a mean over directions, for the perfect lattice as it is at 0 K, whether or not that survives to this temperature.", "The force constants were fitted to the forces in 100 randomly displaced supercells, with Born charges found by perturbation theory with r²SCAN.", "The strongest bonds set the cubic forces' share, which says little of a loosely held atom.", "The carriers' medians are weighted by the heat that each mode carries, and that of the free path needn't be the product of the other two. These medians follow whichever modes still carry the heat, so more scattering can raise them.", "The carriers' speed along a direction is only its part that way, and the figures that name no direction are of the mean.", "Branches are counted from the lowest at each wavevector.", "The phonons' mesh has 450 wavevectors, and a listed mode's share of the heat is that of all its equivalent wavevectors together. The modes nearest Γ also stand for the longer waves that the mesh misses, so their shares, and those of the lowest frequencies, depend on the mesh.", "Tunnelling between branches is in the conductivity, and is left out of the shares of the heat and of the medians.", "An element's sites are numbered in the order in which the structure lists them.", "Wavevectors q are in the reciprocal axes of the conventional cell.", "The remaining notes are on the crystal's structure and ground state.", "A real form can lie above another if it is made at high pressure or temperature. DFT can also misrank two forms, as r²SCAN puts rutile above anatase, and hcp Co above bcc.", "The gap in r²SCAN is typically 20 to 30% too narrow, by our tests."], "caution": "The crystal's structure or ground state is in some doubt; see the notes after the results.", "values": {"conductivity_W_per_m_K": 3.1, "conductivity_by_axis_W_per_m_K": {"a": 5.4, "b": 2.0, "c": 1.9}, "isotopically_pure_conductivity_W_per_m_K": 3.1, "conductivity_in_100_nm_grains_W_per_m_K": 2.3, "conductivity_by_axis_within_one_100_nm_grain_W_per_m_K": {"a": 4.0, "b": 1.5, "c": 1.4}, "frequency_below_which_heat_is_carried_in_100_nm_grains_cm-1": {"50%": 73, "90%": 179}, "percent_of_heat_by_the_lowest_three_branches_in_100_nm_grains": 47, "lattice_thermal_diffusivity_mm2_per_s": 1.8, "isochoric_heat_capacity_MJ_per_m3_K": 1.68, "heat_carriers": {"median_free_path_nm": 20, "median_speed_km_per_s": 2.7, "median_lifetime_ps": 6.5, "percent_of_heat_capacity_that_carries_half_the_heat": 1.4}, "heat_carriers_along_the_best_direction": {"median_speed_km_per_s": 2.6, "median_lifetime_ps": 6.1, "percent_of_heat_capacity_that_carries_half_the_heat": 0.95}, "heat_carriers_along_the_worst_direction": {"median_speed_km_per_s": 1.9, "median_lifetime_ps": 7.7, "percent_of_heat_capacity_that_carries_half_the_heat": 0.36}, "frequency_below_which_heat_is_carried_cm-1": {"50%": 59, "90%": 161}, "percent_of_heat_by_frequency_cm-1": {"0 to 50": 43, "50 to 75": 18, "75 to 100": 14, "100 to 125": 9, "125 to 150": 4, "150 to 175": 4, "175 to 200": 3, "200 to 225": 2, "over 225": 3}, "percent_of_heat_by_branch": {"1": 14, "2": 21, "3": 23, "4": 4, "5": 10, "6": 2, "7 to 42": 26}, "modes_that_carry_the_most_heat": [{"branch": 3, "at": "q = (1/9, 0, 0)", "equivalent_wavevectors": 2, "frequency_cm-1": 40, "speed_km_per_s": 6.3, "lifetime_ps": 56, "percent_of_heat": 7.9}, {"branch": 3, "at": "q = (1/9, 0, 1/5)", "equivalent_wavevectors": 4, "frequency_cm-1": 46, "speed_km_per_s": 5.2, "lifetime_ps": 16, "percent_of_heat": 2.7}, {"branch": 2, "at": "q = (1/9, 0, 1/5)", "equivalent_wavevectors": 4, "frequency_cm-1": 30, "speed_km_per_s": 3.2, "lifetime_ps": 38, "percent_of_heat": 2.6}, {"branch": 3, "at": "q = (0, 0, 1/5)", "equivalent_wavevectors": 2, "frequency_cm-1": 31, "speed_km_per_s": 4.5, "lifetime_ps": 29, "percent_of_heat": 2.4}, {"branch": 2, "at": "q = (1/9, 1/5, 0)", "equivalent_wavevectors": 4, "frequency_cm-1": 30, "speed_km_per_s": 3.1, "lifetime_ps": 33, "percent_of_heat": 2.1}, {"branch": 3, "at": "q = (1/9, 1/5, 0)", "equivalent_wavevectors": 4, "frequency_cm-1": 47, "speed_km_per_s": 5.3, "lifetime_ps": 10, "percent_of_heat": 1.9}, {"branch": 3, "at": "q = (1/9, 1/5, 1/5)", "equivalent_wavevectors": 8, "frequency_cm-1": 52, "speed_km_per_s": 4.6, "lifetime_ps": 7.8, "percent_of_heat": 1.9}, {"branch": 3, "at": "q = (0, 1/5, 0)", "equivalent_wavevectors": 2, "frequency_cm-1": 30, "speed_km_per_s": 4.4, "lifetime_ps": 24, "percent_of_heat": 1.8}], "heat_capacity_weighted_anharmonic_linewidth_percent_of_frequency": 2.3, "cubic_forces_at_classical_thermal_displacements_percent_of_harmonic": 17, "four_phonon_percent_of_heat_carrying_phonons_scattering": 9, "tunnelling_percent_of_conductivity": 6}, "structure": {"cell": {"a": 6.01, "b": 10.151, "c": 10.178}, "sites": [["Ca", "4a", 0, 0, 0.25], ["Ga", "8l", 0.0015, 0.2661, 0], ["S", "8k", 0.25, 0.25, 0.1697], ["S", "8l", 0.227, 0.9187, 0]], "relaxed_in": "r²SCAN", "starting_structure": "a calculated one from the Materials Project"}, "ground_state": {"method": "r²SCAN", "program": "dft", "energy_above_hull_meV_per_atom": 18, "magnetic_order": "none"}, "notes_on_the_results": {"notes": ["The conductivity would be 10% higher without four-phonon scattering, and unchanged in the relaxation-time approximation.", "Our own correction for the longest sound waves, which phono3py's mesh samples poorly, gives 12% of the conductivity.", "The grains' walls are taken to scatter every phonon. The conductivity in grains includes 0.19 W/(m K) of tunnelling, which was calculated again with the walls' scattering added to the modes' widths. The values by axis within one grain include tunnelling.", "Tunnelling isn't calculated again for the mean values without four-phonon scattering and with one isotope of each element, but is held at 0.19 W/(m K).", "By the fitted force constants, the lowest optical mode at Γ is 58 cm⁻¹, moving the atoms mostly along b, with 54% of its kinetic energy on Ga and 43% on S (25% on S2 and 18% on S1); and the lowest mode of the waves that double the cell, at q = (0, 0, 1/2), is 34 cm⁻¹, moving the atoms mostly along b, with 47% of its kinetic energy on Ga, 43% on S (22% on S2 and 21% on S1) and 10% on Ca. Under 40 cm⁻¹ the fit can be off by tens of cm⁻¹, and can hide a weak instability. A mode can be low because its atoms are heavy, so these shares needn't show which atom is held most loosely.", "A separate calculation of its harmonic spectrum, by frozen waves, found no imaginary mode at its own wavevectors.", "The remaining notes are on the crystal's structure and ground state.", "The crystal lies 18 meV per atom above another structure of this formula, one from the Materials Project in space group Fddd."]}, "run_times": {"this_property": ["Drawing of randomly displaced supercells: 1 s on 4 vCPUs (AMD EPYC).", "r²SCAN single point, 104 runs: from 7 s (42 atoms, 2×2×2 k-mesh) to 47 s (70 atoms, 2×2×2 k-mesh) on 16 vCPUs, summing to 27 min.", "r²SCAN DFPT permittivity and Born charges with their ground state (14 atoms, 32 k-points, further k-points of its own for the field's response): 18 s on 16 vCPUs (AMD EPYC).", "phono3py and FourPhonon, phonon Boltzmann transport with three-phonon scattering and randomly sampled four-phonon processes, after a fit of force constants to given forces (14 atoms, 450 three-phonon q-points): 2.8 min on 16 vCPUs (AMD EPYC).", "Together these used 8.1 vCPU-hours."]}}